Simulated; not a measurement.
{"formula": "Rb2YAcS4", "space_group": "P2/m", "property": "orbital make-up of the electronic states", "method": {"name": "r²SCAN+rVV10, with Löwdin's projections of the states", "program": "our DFT code", "known_error": "In our tests on 61 crystals, our DFT code and VASP agreed within 0.05 eV on a centre and 1 point on a share nine times in ten, but another choice of orbitals often changes a share by 10 to 60% of itself, and typically moves a centre by 0.1 eV, or by 0.3 for an early metal's d and 0.7 for a metal's p."}, "notes": ["Our DFT code projects the states on free atoms' orbitals, made orthogonal by Löwdin's method, and our own script averages over energy, so counts and shares are approximate.", "A shell's centre is the mean energy of the middle 80% of its filled states, over all its element's atoms, and its marks are the means around their 10% and 90% points. Its count includes its share of the bonds, so a formally empty shell has one too.", "Energies are from the valence-band top, and states are counted down to −12 eV, or −17 for Rb 4p, Y 4d, Ac 6d and S 3p. A shell may have gaps between its marks, so its centre is a mean and needn't be a level. Weight in a distant band can pull a mark far out, and the centre too.", "The shares of the highest filled and the lowest empty state are means over any states that are degenerate with them. Those within 0.3 eV can differ, since a flatter band nearby can outweigh that state.", "The rest of the states lies in shells that aren't named, such as most elements' outer s, or in no orbital, as between the atoms. Most metals' empty p shells aren't projected on, so their neighbours' counts and shares take in part of that weight.", "The d shells of Y and Ac are wide enough to take in part of the neighbours' states, so their weight in the filled states can be too high.", "The f shell of Ac is empty in the free atom, so its count is mixed in from other states, and its weight in the filled states depends much on the projection.", "These states are calculated without spin–orbit coupling, which would split Rb 4p.", "The remaining notes are on the crystal's structure and ground state.", "The gap in r²SCAN+rVV10 is typically 20 to 30% too narrow, by our tests."], "structure": {"cell": {"a": 7.365, "b": 4.24, "c": 8.006, "beta": 107.71}, "sites": [["Rb", "1a", 0, 0, 0], ["Rb", "1e", 0.5, 0.5, 0], ["Y", "1f", 0, 0.5, 0.5], ["Ac", "1g", 0.5, 0, 0.5], ["S", "2m", 0.2157, 0, 0.6962], ["S", "2n", 0.2465, 0.5, 0.2966]], "relaxed_in": "r²SCAN+rVV10", "starting_structure": "a calculated one from the Alexandria database"}, "values": {"filled_shells": {"Rb 4p": {"electrons_per_atom": 6.0, "centre_eV": -9.95, "lower_mark_eV": -10.6, "upper_mark_eV": -9.5}, "Y 4d": {"electrons_per_atom": 1.6, "centre_eV": null, "lower_mark_eV": null, "upper_mark_eV": -0.8}, "Ac 6d": {"electrons_per_atom": 1.8, "centre_eV": null, "lower_mark_eV": null, "upper_mark_eV": -0.8}, "Ac 5f": {"electrons_per_atom": 0.5, "centre_eV": -2.11, "lower_mark_eV": -10.5, "upper_mark_eV": -0.2}, "S 3p": {"electrons_per_atom": 4.9, "centre_eV": -1.12, "lower_mark_eV": -2.1, "upper_mark_eV": -0.3}}, "shares_within_0.3_eV_of_the_valence_band_top_percent": {"S 3p": 91, "Ac 5f": 3, "Ac 6d": 1, "Y 4d": 1, "the rest": 4}, "shares_within_0.3_eV_of_the_conduction_band_bottom_percent": {"Y 4d": 38, "Ac 6d": 34, "S 3p": 8, "Ac 5f": 1, "the rest": 20}, "shares_of_the_highest_filled_state_percent": {"S 3p": 92, "Ac 5f": 5, "the rest": 3}, "shares_of_the_lowest_empty_state_percent": {"Y 4d": 43, "Ac 6d": 31, "S 3p": 8, "the rest": 18}}, "ground_state": {"method": "r²SCAN+rVV10", "program": "our DFT code", "energy_above_hull_meV_per_atom": 26, "magnetic_order": "none"}, "notes_on_the_results": {"notes": ["Part of Y 4d lies far down, among the s bands, which pull its lower mark down to −10.7 eV, and can pull its centre too, which comes out at −2.40 eV, so neither is given as a value.", "Part of Ac 6d lies far down, among the s bands, which pull its lower mark down to −11.1 eV, and can pull its centre too, which comes out at −3.14 eV, so neither is given as a value.", "The highest energy at which Rb 4p holds most of the states is −9.22 eV, and the next band begins 6.50 eV above that."]}, "run_times": {"this_property": ["Our DFT code, r²SCAN+rVV10 single point with density of states (8 atoms, 96 k-points, 832-point k-mesh for the density of states): 43 s on 16 vCPUs (Intel Xeon)."]}}